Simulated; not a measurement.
{"formula": "VS2", "space_group": "R-3m", "property": "orbital make-up of the electronic states", "method": {"name": "r²SCAN+rVV10, with Löwdin's projections of the states", "program": "our DFT code", "known_error": "In our tests on 61 crystals, our DFT code and VASP agreed within 0.05 eV on a centre and 1 point on a share nine times in ten, but another choice of orbitals often changes a share by 10 to 60% of itself, and typically moves a centre by 0.1 eV, or by 0.3 for an early metal's d and 0.7 for a metal's p."}, "notes": ["Our DFT code projects the states on free atoms' orbitals, made orthogonal by Löwdin's method, and our own script averages over energy, so counts and shares are approximate.", "A shell's centre is the mean energy of the middle 80% of its filled states, over all its element's atoms, and its marks are the means around their 10% and 90% points. Its count includes its share of the bonds, so a formally empty shell has one too.", "Energies are from the Fermi level, and states are counted down to −17 eV. A shell may have gaps between its marks, so its centre is a mean and needn't be a level. Weight in a distant band can pull a mark far out, and the centre too.", "Densities of states are of both spins, and are converged to about 5%, except beside narrow peaks and in dips. Those at the Fermi level are averaged over about 0.1 eV, so beside a steep edge they take in its tail.", "The rest of the states lies in shells that aren't named, such as most elements' outer s, or in no orbital, as between the atoms. Most metals' empty p shells aren't projected on, so their neighbours' counts and shares take in part of that weight.", "The remaining notes are on the crystal's structure and ground state.", "r²SCAN+rVV10 can give a metal moments that are too large, or that the real one lacks, and can choose the wrong order."], "caution": "The crystal's structure or ground state is in some doubt; see the notes after the results.", "values": {"filled_shells": {"V 3d": {"electrons_per_atom": 3.7, "centre_eV": -2.97, "lower_mark_eV": null, "upper_mark_eV": -0.6}, "S 3p": {"electrons_per_atom": 4.4, "centre_eV": -3.48, "lower_mark_eV": -5.4, "upper_mark_eV": -1.5}}, "states_at_the_fermi_level_per_eV_per_atom": 0.17, "mean_states_per_eV_per_atom_in_ranges_from_the_fermi_level": {"−1.5 to 0 eV": 0.38, "−0.3 to 0 eV": 0.25, "0 to 0.3 eV": 0.48, "0 to 1.5 eV": 0.71}, "shares_at_the_fermi_level_percent": {"V 3d": 78, "S 3p": 19, "the rest": 3}, "states_at_the_fermi_level_per_eV_per_atom_of_its_element": {"V 3d": 0.4, "S 3p": 0.048}}, "structure": {"cell": {"a": 3.247, "c": 17.826}, "sites": [["V", "3a", 0, 0, 0], ["S", "6c", 0, 0, 0.2533]], "relaxed_in": "r²SCAN+rVV10", "starting_structure": "a calculated one from the Alexandria database"}, "ground_state": {"method": "r²SCAN+rVV10", "program": "our DFT code", "energy_above_hull_meV_per_atom": 34, "magnetic_order": "ferromagnetic", "kind_of_order_is_decided_in_this_method": false}, "notes_on_the_results": {"notes": ["Part of V 3d lies far down, among the s bands, which pull its lower mark down to −6.9 eV, so that isn't given as a value.", "Within 1.5 eV of the Fermi level the density of states, per eV and atom and averaged over about 0.1 eV, is highest (1.39) at +0.55 eV. It stays above half of that from +0.18 to +0.93 eV. Within 1.5 eV of the Fermi level it is lowest (0.16) at +0.05 eV.", "The remaining notes are on the crystal's structure and ground state.", "Another structure of this formula, one from the Materials Project in space group P6_3/mmc, lies 20 meV per atom below the crystal.", "The magnetic order is undecided, since the lowest states are too close to rank with confidence.", "The V ions lie on a symmetry axis and, by a rough count from the net moment, may have their d level partly filled, and no run started from a Jahn–Teller distortion that alternates from ion to ion. So r²SCAN+rVV10 could have missed a gap that needs such a distortion, or an order of the orbitals or charges.", "The ground state's bands, in r²SCAN+rVV10, touch or overlap only slightly, and that functional can close a real gap."]}, "run_times": {"this_property": ["Our DFT code, r²SCAN+rVV10 single point with density of states (3 atoms, 13×13×13 k-mesh, 24×24×24 k-mesh for the density of states, spin-polarised): 22 s on 16 vCPUs (AMD EPYC)."]}}